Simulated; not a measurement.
{"formula": "Tm3B5O12", "space_group": "Pmna", "property": "point defect", "of": {"defect": "Tm vacancy", "site": ["Tm", "8i", 0.1354, -0.0019, 0.3065]}, "method": {"name": "r²SCAN supercell at one k-point, searched from several starting structures in PBEsol, corrected for its size, and set against HSE06's band edges", "program": "VASP 6.6.1, with our DFT code for the band edges and the permittivity, and pydefect 0.10.1 for the correction"}, "notes": ["Only the nearest neighbours are listed, so longer bonds may be left out.", "The remaining notes are on the crystal's structure and ground state.", "The measured crystal that matches it was made under high pressure, and may be only metastable at normal pressure.", "Tm is calculated as trivalent, with its 4f electrons held in the core, so their moment and levels are left out. Its PAW file is pslibrary's, regenerated with an added f projector that was set by agreement with VASP.", "Tm's empty 4f level may really lie below the conduction band, and narrow the gap.", "The gap in r²SCAN is usually too narrow, unless a real 4f level lies inside it."], "caution": "Some of these results are doubtful; see the notes after them.", "structure": {"cell": {"a": 12.742, "b": 4.57, "c": 12.422}, "sites": [["Tm", "4e", 0.1323, 0, 0], ["Tm", "8i", 0.1354, -0.0019, 0.3065], ["B", "4f", 0.3384, 0.5, 0], ["B", "4h", 0, 0.4568, 0.6263], ["B", "4h", 0, 0.4625, 0.8505], ["B", "8i", 0.2019, 0.4678, 0.1509], ["O", "4g", 0.25, 0.3403, 0.25], ["O", "4h", 0, 0.2417, 0.93], ["O", "4h", 0, 0.2401, 0.3602], ["O", "4h", 0, 0.3035, 0.7385], ["O", "8i", 0.095, 0.3394, 0.1452], ["O", "8i", 0.0959, 0.3347, 0.5742], ["O", "8i", 0.2042, 0.2212, 0.8483], ["O", "8i", 0.2332, 0.3087, 0.4356]], "relaxed_in": "r²SCAN", "starting_structure": "a measured one from the Crystallography Open Database"}, "values": {"stable_charges": null, "transition_levels": null, "formation_energy_with_fermi_level_at_valence_band_top_eV": null, "formation_energy_with_fermi_level_in_mid_gap_eV": null}, "ground_state": {"method": "r²SCAN", "program": "our DFT code", "energy_above_hull_meV_per_atom": 5, "magnetic_order_without_4f_moments": "none"}, "notes_on_the_results": {"notes": ["Charges from +3 to −3 were calculated, in a supercell of 160 atoms whose images lie 9.1 Å apart. There, at one mean-value k-point, away from Γ, VASP relaxed 72 defect structures with PBEsol, and then, with r²SCAN, the best at each charge that the defect held. A relaxation stops, often at its first step in the second functional, once it is predicted to gain under 4 meV more in the first or 8 meV in the second, and that gain is counted. One that runs out of steps may have up to 50 meV left. The size correction (after Kumagai and Oba) uses a static permittivity of 9.5 to 10.0 by axis. Of two sites it is on the one that is lowest at a charge of −3, by 1.38 eV in PBEsol. Its other charges were started only there, and on another site its levels may differ.", "The band edges are HSE06's, by our DFT code, 7.2 eV apart. Aligned by the mean electrostatic potential, HSE06's valence-band top lies 0.83 eV below r²SCAN's, and its conduction-band bottom 0.37 eV above r²SCAN's, whose gap is 5.96 eV with the supercell's settings. The 4f electrons of Tm are held in the core, so any band edge, level or trapping that they would bring is left out. Unless it is said below, a deep level stays put while those edges move, so its depth changes by that edge's shift.", "The defect's levels aren't settled, since at a charge of +3 and +1 a run didn't finish or didn't settle.", "The study goes on without counting those runs of the defect, so none of the numbers below is settled. That leaves no calculated state at a charge of +3 and +1, though one there may be stable. It may lie far lower, so any formation energy below may be far too high, and any charge beyond those that were calculated is a guess. As the Fermi level rises through the gap, the defect's charge goes from +2 to 0, then −2, then −3. (+2/0) isn't settled: at a charge of +1, a state that holds its electron may be missing. Whatever that state's energy, the charges +2 and 0 cross 0.28 eV above the valence-band top and 6.88 eV below the conduction-band bottom. The charge of 0 may not be stable at all, since the state at a charge of +1 may lie lower. (0/−2) isn't settled: at a charge of −1, a further hole may well be held like the one before it, but this method can't show by how much. The charge of 0 may not be stable at all, since the state at a charge of −1 may lie lower. (−2/−3) lies 2.89 eV above the valence-band top and 4.27 eV below the conduction-band bottom: its hole traps itself on a single O (one with 1 B and 1 Tm neighbours). That comes from the closed shell's own orbital, counted from the band edge, which avoids the self-interaction that spreads such a carrier. This level moves with that edge, so HSE06's shift is no part of its depth.", "At a charge of −3, its 8 nearest O (at first 2.16 to 2.59 Å away) move about 0.1 Å outwards. At a charge of 0, with one unpaired electron and 64% of the atoms' spin on one O, one O atom nearby moves 1.9 Å, and then has 1 O at 1.36 Å. At a charge of +2, with one unpaired electron and 65% of the atoms' spin on one O, one O atom nearby moves 1.8 Å, and then has 1 O at 1.36 Å, and 4 atoms have between them formed 2 O–O bonds of 1.36 to 1.51 Å. At a charge of −2 the defect has the trapped hole. 81% of its orbital is on one O. The O's bond to B, of 1.33 Å, lengthens by 0.09 Å, and its bond to Tm, of 2.02 Å, lengthens by 0.22 Å.", "Formation energy, not settled: −0.04 eV with the Fermi level in mid-gap (4.34 eV at the valence-band top and −10.79 eV at the conduction-band bottom), under the conditions of growth that favour the defect most, with a chemical potential, counted from the element at 0 K, of −9.03 eV for Tm, in equilibrium with O₂ gas at 1000 K and 1 bar, solid TmBO₃ (structure by analogy) and solid TmB₃O₆ from the Materials Project. Under the conditions that favour it least, it costs 4.66 eV more. Where the energy is below zero, the defect would form until it had moved the Fermi level. These energies put the crystal 5 meV per atom above its competing phases of other formulas, which is within the functional's error, so it is taken as level with them, which narrows the chemical potentials' range or fixes them.", "At a charge of −2 the defect can capture an electron from the conduction-band bottom, which frees 4.27 eV. Its luminescence isn't settled, since its levels aren't, so these numbers are only for information. The atoms then move, by 2.4 amu^½ Å in mass-weighted distance, and give 1.29 eV to phonons, so the emission peaks at 2.99 eV. Of that relaxation, 0.29 eV is the correction for the cell's size, mostly for the ions' polarisation beyond it. The motion and its forces are only those within the cell. By the forces that set off that motion, the phonons' mean energy is 99 meV, and so the Huang–Rhys factor is 13. That makes the band 0.84 eV wide at half its height in the cold, and 0.86 eV at 300 K. The two states' parabolas cross 1.7 eV up, which is the classical barrier to capture without light. Any error in HSE06's gap passes into these energies.", "At a charge of +1 at least one starting structure didn't settle, or rearranged the whole cell, and is left out. At a charge of −1 or above, the vacancy's holes can bond the anions around it in many ways. So further starting structures brought those anions together, or moved one towards the empty site. The most promising new structures, if any, were also relaxed in r²SCAN, and count where it finds them clearly lower. A still lower one isn't ruled out.", "These further numbers aren't settled. A state at a charge of −1 isn't counted, since this method can't put a further, loosely held hole on the same footing as the trapped first one. If it is counted, then by r²SCAN's own states, at +2, 0, −1, −2 and −3, without the trapped one, the metastable (−1/−2) lies 1.72 eV above the valence-band top, and (0/−2) lies 1.81 eV above the valence-band top."], "on_the_method": {"known_error": "This sort of defect wasn't checked systematically, but donors' levels deeper than 0.1 eV were 0.4 eV from measured ones on average, and anion vacancies' 0.6 eV; formation energies were 0.5 eV off for Schottky and Frenkel pairs, nearly all in halides, and a like calculation of neutral oxygen vacancies was 0.8 eV off."}}, "run_times": {"this_property": ["Our DFT code, r²SCAN single point (80 atoms, 12 k-points): 19 s on 16 vCPUs (AMD EPYC).", "Our DFT code, HSE06 single point with band energies (80 atoms, 8 k-points, bands at 2 k-points): 4.8 min on 32 vCPUs (AMD EPYC).", "Our DFT code, r²SCAN single point with band energies (80 atoms, 32 k-points, bands at 4 k-points): 20 s on 16 vCPUs (AMD EPYC).", "Our DFT code, r²SCAN DFPT Γ-point phonons, permittivity and Born charges with their ground state (80 atoms, 12 k-points): 60 min on 16 vCPUs (AMD EPYC).", "pydefect, finite-size charge corrections, 83 runs: 2 to 12 s each on 4 vCPUs (AMD EPYC), summing to 5.3 min.", "Its runs, timed or not, include those on the perfect crystal, and any on an element, but not those behind its hull of competing phases."]}}